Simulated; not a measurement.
{"formula": "CoBPO4(OH)2", "space_group": "P3_121", "property": "electric field gradients and quadrupole couplings", "method": {"name": "r²SCAN+U (U = 2.3 eV on Co)", "program": "dft", "known_error": "In our tests on 74 crystals, none a known magnet or with a U, 83 quadrupole couplings lay typically 10% from the measured ones, but small ones can be far off, and in four salts with nearly degenerate d orbitals Fe's Mössbauer splittings were mostly 1.6 to 3 times too large."}, "notes": ["The gradients are for atoms at rest. Vzz is the tensor's principal value of largest size. A coupling is the size of eQVzz/h, for the isotope's tabulated quadrupole moment Q (Stone, IAEA, INDC(NDS)-0833, 2021). A site's number counts its element's sites in the structure's order.", "The gradients are those of the magnetic state, whose order, uneven filling of the orbitals or slight distortion can give a site a gradient or an asymmetry that the structure's symmetry forbids. Where it makes a site's atoms differ, the largest is given. An NQR line leaves out the hyperfine field of that order, which would split it.", "Our tests had no ²H. Where water or a CH₃, NH₃ or NH₄ group turns, a measured coupling is an average, and can be far smaller.", "The remaining notes are on the crystal's structure and ground state.", "In our tests on oxides, the gap in r²SCAN with a U missed measured ones by 0.5 eV on average, and was about as often too wide as too narrow.", "r²SCAN+U can choose the wrong magnetic order, or give one to a crystal that really has none."], "caution": "Some of these results are doubtful; see the notes after them.", "values": {"sites": {"Co1": {"Vzz_1e21_V_per_m2": -8.13, "asymmetry": 0.82, "isotope": "59Co", "quadrupole_coupling_size_MHz": 82.5, "highest_NQR_line_MHz": 16.4}, "Co2": {"Vzz_1e21_V_per_m2": 9.79, "asymmetry": 0.44, "isotope": "59Co", "quadrupole_coupling_size_MHz": 99.5, "highest_NQR_line_MHz": 20.9}, "H1": {"Vzz_1e21_V_per_m2": 4.1, "asymmetry": 0.1, "isotope": "2H", "quadrupole_coupling_size_MHz": 0.283, "highest_NQR_line_MHz": 0.22}, "H2": {"Vzz_1e21_V_per_m2": 3.68, "asymmetry": 0.14, "isotope": "2H", "quadrupole_coupling_size_MHz": 0.254, "highest_NQR_line_MHz": 0.2}, "B": {"Vzz_1e21_V_per_m2": -0.62, "asymmetry": 0.56, "Vzz_axis": "at 29° to its shortest bond (to O)", "isotope": "11B", "quadrupole_coupling_size_MHz": 0.612, "highest_NQR_line_MHz": 0.321}, "P": {"Vzz_1e21_V_per_m2": -2.65, "asymmetry": 0.58}, "O1": {"Vzz_1e21_V_per_m2": 8.91, "asymmetry": 0.61, "isotope": "17O", "quadrupole_coupling_size_MHz": 5.52, "highest_NQR_line_MHz": 1.56}, "O2": {"Vzz_1e21_V_per_m2": 12.3, "asymmetry": 0.4, "isotope": "17O", "quadrupole_coupling_size_MHz": 7.62, "highest_NQR_line_MHz": 2.22}, "O3": {"Vzz_1e21_V_per_m2": 8.82, "asymmetry": 0.56, "isotope": "17O", "quadrupole_coupling_size_MHz": 5.46, "highest_NQR_line_MHz": 1.55}, "O4": {"Vzz_1e21_V_per_m2": -13.2, "asymmetry": 0.88, "isotope": "17O", "quadrupole_coupling_size_MHz": 8.14, "highest_NQR_line_MHz": 2.2}, "O5": {"Vzz_1e21_V_per_m2": -13.2, "asymmetry": 0.73, "isotope": "17O", "quadrupole_coupling_size_MHz": 8.19, "highest_NQR_line_MHz": 2.26}, "O6": {"Vzz_1e21_V_per_m2": 11.3, "asymmetry": 0.57, "isotope": "17O", "quadrupole_coupling_size_MHz": 6.97, "highest_NQR_line_MHz": 1.98}}}, "structure": {"cell": {"a": 7.467, "c": 12.713}, "sites": [["Co", "3a", 0.1346, 0, "1/3"], ["Co", "3b", 0.2387, 0, "5/6"], ["H", "6c", 0.1073, 0.6437, 0.333], ["H", "6c", 0.27, 0.5669, 0.0776], ["B", "6c", 0.2586, 0.5675, 0.5421], ["P", "6c", 0.0691, 0.3202, 0.9046], ["O", "6c", 0.0247, 0.2158, 0.3302], ["O", "6c", 0.0765, 0.4732, 0.4716], ["O", "6c", 0.0901, 0.8823, 0.4865], ["O", "6c", 0.1682, 0.7554, 0.2826], ["O", "6c", 0.2142, 0.5514, 0.1483], ["O", "6c", 0.2468, 0.7295, 0.607]], "relaxed_in": "r²SCAN+U (U = 2.3 eV on Co)", "starting_structure": "a measured one from the Crystallography Open Database"}, "ground_state": {"method": "r²SCAN+U", "program": "dft", "energy_above_hull_meV_per_atom": 0, "magnetic_order": "ferromagnetic", "kind_of_order_is_decided_in_this_method": false}, "notes_on_the_results": {"notes": ["By Löwdin's projections, B's p orbital along the axis of Vzz holds 0.58 electrons, and the two across it 0.56 each on average. These counts move charge from anions to cations, so they compare only between sites with like neighbours, and to about 0.03 electron. In our tests an imbalance of under 0.2 electron followed the gradient poorly.", "Where the asymmetry is near 1, Vzz's sign and axis say little.", "The remaining notes are on the crystal's structure and ground state.", "The magnetic order is undecided, since the lowest states are too close to rank with confidence.", "The electrons with a U may settle in several states, and this is the lowest that a search found in this cell."]}, "run_times": {"this_property": ["r²SCAN+U single point with electric field gradients (66 atoms, 72 k-points, spin-polarised): 2.4 min on 16 vCPUs (AMD EPYC).", "r²SCAN+U single point (66 atoms, 72 k-points, spin-polarised): 3.1 min on 16 vCPUs (AMD EPYC).", "Together these used 89 vCPU-minutes."]}}